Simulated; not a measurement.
{"formula": "InGa9Sn2", "space_group": "P4/mmm", "property": "orbital make-up of the electronic states", "method": {"name": "r²SCAN, with Löwdin's projections of the states", "program": "our DFT code", "known_error": "In our tests on 61 crystals, our DFT code and VASP agreed within 0.05 eV on a centre and 1 point on a share nine times in ten, but another choice of orbitals often changes a share by 10 to 60% of itself, and typically moves a centre by 0.1 eV, or by 0.3 for an early metal's d and 0.7 for a metal's p."}, "notes": ["Our DFT code projects the states on free atoms' orbitals, made orthogonal by Löwdin's method, and our own script averages over energy, so counts and shares are approximate.", "A shell's centre is the mean energy of the middle 80% of its filled states, over all its element's atoms, and its marks are the means around their 10% and 90% points. Its count includes its share of the bonds, so a formally empty shell has one too.", "Energies are from the Fermi level, and states are counted down to −17 eV. A shell may have gaps between its marks, so its centre is a mean and needn't be a level. Weight in a distant band can pull a mark far out, and the centre too.", "Densities of states are of both spins, and are converged to about 5%, except beside narrow peaks and in dips. Those at the Fermi level are averaged over about 0.1 eV, so beside a steep edge they take in its tail.", "The rest of the states lies in shells that aren't named, such as most elements' outer s, or in no orbital, as between the atoms.", "These states are calculated without spin–orbit coupling, which would split In 5p and Sn 5p.", "The remaining notes are on the crystal's structure and ground state.", "r²SCAN puts grey tin, the reference for Sn, about 0.1 eV per atom too far below white tin, the metal (against the real difference in Mehl et al., arXiv:2010.07168). So a metal's formation energy can be about 0.1 eV too high for each Sn atom, as our fit to measured intermetallics also finds, with a wide scatter. That changes its energy above the hull only where elemental Sn is a competing phase."], "caution": "The crystal's structure or ground state is in some doubt; see the notes after the results.", "values": {"filled_shells": {"In 5s": {"electrons_per_atom": 1.1, "centre_eV": -5.11, "lower_mark_eV": -10.1, "upper_mark_eV": -1.1}, "In 5p": {"electrons_per_atom": 1.8, "centre_eV": -4.73, "lower_mark_eV": -9.6, "upper_mark_eV": -0.8}, "Ga 4s": {"electrons_per_atom": 1.3, "centre_eV": -5.38, "lower_mark_eV": -9.8, "upper_mark_eV": -1.3}, "Ga 4p": {"electrons_per_atom": 1.8, "centre_eV": -4.04, "lower_mark_eV": -9.1, "upper_mark_eV": -0.6}, "Sn 5s": {"electrons_per_atom": 1.5, "centre_eV": -6.5, "lower_mark_eV": -10.0, "upper_mark_eV": -1.9}, "Sn 5p": {"electrons_per_atom": 2.2, "centre_eV": -3.23, "lower_mark_eV": -8.0, "upper_mark_eV": -0.5}}, "states_at_the_fermi_level_per_eV_per_atom": 0.36, "mean_states_per_eV_per_atom_in_ranges_from_the_fermi_level": {"−1.5 to 0 eV": 0.41, "−0.3 to 0 eV": 0.38, "0 to 0.3 eV": 0.39, "0 to 1.5 eV": 0.4}, "shares_at_the_fermi_level_percent": {"Ga 4p": 53, "Ga 4s": 19, "Sn 5p": 16, "In 5p": 4, "Sn 5s": 3, "In 5s": 2, "the rest": 2}, "states_at_the_fermi_level_per_eV_per_atom_of_its_element": {"In 5s": 0.1, "In 5p": 0.19, "Ga 4s": 0.09, "Ga 4p": 0.26, "Sn 5s": 0.07, "Sn 5p": 0.35}}, "structure": {"cell": {"a": 3.954, "c": 15.77}, "sites": [["In", "1a", 0, 0, 0], ["Ga", "1c", 0.5, 0.5, 0], ["Ga", "2e", 0, 0.5, 0.5], ["Ga", "2h", 0.5, 0.5, 0.2849], ["Ga", "4i", 0, 0.5, 0.155], ["Sn", "2g", 0, 0, 0.3541]], "relaxed_in": "r²SCAN", "starting_structure": "a calculated one from the Alexandria database"}, "ground_state": {"method": "r²SCAN", "program": "our DFT code", "energy_above_hull_meV_per_atom": 158, "magnetic_order": "none"}, "notes_on_the_results": {"notes": ["Within 1.5 eV of the Fermi level the density of states, per eV and atom and averaged over about 0.1 eV, is highest (0.44) at −0.85 eV. Within 1.5 eV of the Fermi level it is lowest (0.36) at the Fermi level.", "The remaining notes are on the crystal's structure and ground state.", "The crystal's relaxation moved far from the starting structure."]}, "run_times": {"this_property": ["Our DFT code, r²SCAN single point with density of states (12 atoms, 243 k-points, 1,445-point k-mesh for the density of states): 19 s on 16 vCPUs (AMD EPYC)."]}}